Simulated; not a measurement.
{"formula": "Cs3Rb4AgF8", "space_group": "C2/m", "property": "band gap", "method": {"name": "HSE06, without phonons or spin–orbit coupling, but for the values that name the coupling", "program": "dft"}, "notes": ["Whether the gap is direct is left open, since the calculated cell is nearly 4 copies of a smaller one, whose bands it folds together."], "structure": {"cell": {"a": 14.077, "b": 8.024, "c": 7.965, "beta": 123.91}, "sites": [["Cs", "2a", 0, 0, 0], ["Cs", "4e", 0.25, 0.25, 0], ["Rb", "2c", 0, 0, 0.5], ["Rb", "2d", 0, 0.5, 0.5], ["Rb", "4f", 0.25, 0.25, 0.5], ["Ag", "2b", 0, 0.5, 0], ["F", "4i", 0.2269, 0, 0.7145], ["F", "4i", 0.2565, 0, 0.269], ["F", "8j", 0.0055, 0.2848, 0.2312]], "relaxed_in": "r²SCAN", "starting_structure": "a calculated one from the Alexandria database"}, "values": {"band_gap_eV": 4.94, "gap_type": null, "least_direct_gap_eV": null, "band_gap_with_spin_orbit_eV": 4.9}, "ground_state": {"method": "r²SCAN", "program": "dft", "energy_above_hull_meV_per_atom": 53, "band_gap_eV": 3.53, "magnetic_order": "none"}, "notes_on_the_results": {"notes": ["The gap with spin–orbit coupling is HSE06's, less the 0.04 eV that the coupling takes from the gap in r²SCAN on this structure."], "on_the_method": {"known_error": "In our tests on ten ionic halides to which it gave 4 to 6 eV, HSE06 was 1.1 to 2.6 eV narrower than the measured band gap."}}, "run_times": {"this_property": ["HSE06 single point with band energies (16 atoms, 16 k-points, bands at 4 k-points): 22 s on 16 vCPUs (Intel Xeon).", "r²SCAN+SOC single point with band energies (16 atoms, 3×3×3 k-mesh, with a search for the band edges over many further k-points): 28 s on 16 vCPUs (Intel Xeon).", "Together these used 13 vCPU-minutes.", "Of these, the runs added for a study of the band edges with spin–orbit coupling (methods run: r²SCAN+SOC) used 7.5 vCPU-minutes.", "A calculation may also rest on runs that weren't added for it."]}}